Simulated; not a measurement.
{"formula": "PaUO4", "space_group": "I4_1/amd", "property": "orbital make-up of the electronic states", "method": {"name": "r²SCAN+U (U = 1 eV on uranium), with Löwdin's projections of the states", "program": "dft", "known_error": "We haven't tested it with a U on an f shell, and without a U another choice of orbitals often changes a share by 10 to 60% of itself, and typically moves a centre by 0.1 eV, or by 0.3 for an early metal's d and 0.7 for a metal's p."}, "notes": ["The DFT code projects the states on free atoms' orbitals, made orthogonal by Löwdin's method, and our own script averages over energy, so counts and shares are approximate.", "A shell's centre is the mean energy of the middle 80% of its filled states, over all its element's atoms, and its marks are the means around their 10% and 90% points. Its count includes its share of the bonds, so a formally empty shell has one too.", "What a shell has below the lowest energy that is counted, as in the 2s bands of N, O and F, is left out, so its count can be short.", "Energies are from the valence-band top, and states are counted down to −12 eV. A shell may have gaps between its marks, so its centre is a mean and needn't be a level. Weight in a distant band can pull a mark far out, and the centre too.", "The U lowers the filled states of the shell that it acts on and raises the empty ones, so these figures depend on its size.", "In reality the 5f states of Pa and U are much changed by spin–orbit coupling and by correlation, which are left out, so their figures are only a rough guide.", "The shares of the highest filled and the lowest empty state are means over any states that are degenerate with them. Those within 0.3 eV can differ, since a flatter band nearby can outweigh that state.", "The rest of the states lies in shells that aren't named, such as most elements' outer s, or in no orbital, as between the atoms. Most metals' empty p shells aren't projected on, so their neighbours' counts and shares take in part of that weight.", "The d shells of Pa and U are wide enough to take in part of the neighbours' states, so their weight in the filled states can be too high.", "The remaining notes are on the crystal's structure and ground state.", "Few compounds of Pa have been made, so a missing competing phase is likelier than usual.", "A partly filled 5f shell has several states in r²SCAN, and a calculation can end in one that is up to 0.1 eV per atom above the lowest, with another gap and another ranking of the magnetic orders.", "The ground state's moments on protactinium and uranium are the spins alone, without the orbital moments that spin–orbit coupling brings. The real moments on protactinium and uranium, and their order, may be quite different, or they may vanish.", "r²SCAN puts the filled 5f levels of protactinium too high and the empty ones too low, so the real gap may be much wider than r²SCAN's, as it was by 1.5 to 2 eV in our tests of three dioxides.", "With spin–orbit coupling a gap in r²SCAN+U is usually too narrow, so it needn't be nearer the real one than the gap without.", "r²SCAN+U can choose the wrong magnetic order, or give one to a crystal that really has none."], "caution": "The crystal's structure or ground state is in some doubt; see the notes after the results.", "values": {"filled_shells": {"Pa 6d": {"electrons_per_atom": 1.4, "centre_eV": -6.55, "lower_mark_eV": -7.4, "upper_mark_eV": -5.0}, "Pa 5f": {"electrons_per_atom": 1.6, "centre_eV": -3.99, "lower_mark_eV": -6.3, "upper_mark_eV": -0.2}, "U 6d": {"electrons_per_atom": 1.2, "centre_eV": -6.17, "lower_mark_eV": -7.3, "upper_mark_eV": -4.6}, "U 5f": {"electrons_per_atom": 3.0, "centre_eV": -0.77, "lower_mark_eV": -4.9, "upper_mark_eV": -0.1}, "O 2p": {"electrons_per_atom": 4.6, "centre_eV": -5.44, "lower_mark_eV": -7.1, "upper_mark_eV": -4.1}}, "shares_within_0.3_eV_of_the_valence_band_top_percent": {"U 5f": 81, "Pa 5f": 13, "O 2p": 4, "U 6d": 1, "Pa 6d": 1, "the rest": 1}, "shares_within_0.3_eV_of_the_conduction_band_bottom_percent": {"Pa 5f": 69, "U 5f": 20, "U 6d": 4, "O 2p": 4, "Pa 6d": 1, "the rest": 1}, "shares_of_the_highest_filled_state_percent": {"U 5f": 82, "Pa 5f": 11, "O 2p": 5, "Pa 6d": 1, "the rest": 2}, "shares_of_the_lowest_empty_state_percent": {"Pa 5f": 49, "U 5f": 41, "U 6d": 5, "O 2p": 4, "the rest": 1}, "other_spins_edge_below_the_valence_band_top_eV": 3.75, "other_spins_edge_above_the_conduction_band_bottom_eV": 0.19, "top_and_bottom_have_opposite_spins": false}, "structure": {"origin_choice": 2, "cell": {"a": 5.485, "c": 10.937}, "sites": [["Pa", "4a", 0, 0.75, 0.125], ["U", "4b", 0, 0.25, 0.375], ["O", "16f", 0.2368, 0, 0]], "relaxed_in": "r²SCAN+U (U = 1 eV on uranium)", "starting_structure": "a calculated one from the Alexandria database"}, "ground_state": {"method": "r²SCAN+U", "program": "dft", "energy_above_hull_meV_per_atom": 0, "magnetic_order": "ferromagnetic"}, "notes_on_the_results": {"notes": ["The remaining notes are on the crystal's structure and ground state.", "An order of the f orbitals shifts atoms by up to 0.03 Å, which is averaged out in the structure that is given.", "The electrons with a U may settle in several states, and this is the lowest that a search found in this cell."]}, "run_times": {"this_property": ["r²SCAN+U single point with density of states (12 atoms, 6×6×6 k-mesh, 12×12×12 k-mesh for the density of states, spin-polarised): 2.9 min on 16 vCPUs (Intel Xeon)."]}}